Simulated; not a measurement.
{"formula": "FeNiAl5", "space_group": "Amm2", "property": "Bader charges", "method": {"name": "r²SCAN, with Bader's analysis of an all-electron density by linearised augmented plane waves (LAPW), on the structure that was relaxed by PAW", "program": "The DFT code, after a first analysis in the DFT code", "known_error": "LAPW is used since a transition metal here has several Al neighbours, and the boundary between them is sensitive to the density near Al. We give no figure for LAPW's own error, and these values are for one functional, one volume and one k-mesh, and for its default basis. The DFT code warns that the density near some atoms is so flat that even a small error or strain could create a maximum there, and change an atom's charge by over 1 e."}, "notes": ["Sites are numbered by element in the order of the structure's list, and are given only where an element's atoms differ by 0.05 e or more.", "A Bader charge is not an oxidation state: in a salt it's usually smaller, and in an alloy it also counts how the atoms share the space.", "Our own script averages the atoms' charges, and gives any maximum of the density on a bond between two like atoms of a non-metal or metalloid to those atoms.", "Electrons between the atoms, as in an electride, count as an atom's unless the density has a maximum there.", "The remaining notes are on the crystal's structure and ground state.", "r²SCAN puts the magnetic metals Cr, Fe and Co too low in energy beside many of their compounds, so one that has been made can seem unstable, most of all where that element is among its competing phases."], "structure": {"cell": {"a": 7.598, "b": 7.631, "c": 13.252}, "sites": [["Fe", "2a", 0, 0, 0], ["Fe", "2b", 0.5, 0, 0.3331], ["Fe", "4d", 0, 0.1907, 0.7305], ["Ni", "2a", 0, 0, 0.5417], ["Ni", "2b", 0.5, 0, 0.7949], ["Ni", "4e", 0.5, 0.1864, 0.6037], ["Al", "2a", 0, 0, 0.1993], ["Al", "2b", 0.5, 0, 0.1395], ["Al", "4c", 0.1852, 0, 0.8598], ["Al", "4c", 0.2468, 0, 0.6684], ["Al", "4c", 0.3084, 0, 0.4721], ["Al", "4d", 0, 0.2088, 0.4033], ["Al", "4e", 0.5, 0.2074, 0.9318], ["Al", "8f", 0.1898, 0.2049, 0.0718], ["Al", "8f", 0.3021, 0.2045, 0.2665]], "relaxed_in": "r²SCAN", "starting_structure": "a calculated one from the Materials Project"}, "values": {"mean_charges_e": {"Fe": -4.94, "Ni": -3.09, "Al": 1.61}, "charges_of_unlike_sites_e": {"Fe1": -5.19, "Fe2": -5.43, "Fe3": -4.57, "Ni1": -3.14, "Ni2": -3.01, "Ni3": -3.11, "Al1": 1.69, "Al2": 1.49, "Al3": 1.7, "Al4": 1.59, "Al5": 1.49, "Al6": 1.65, "Al7": 1.57, "Al8": 1.58, "Al9": 1.67}, "mean_basin_volumes_Å3": {"Fe": 31.6, "Ni": 24.9, "Al": 7.9}}, "ground_state": {"method": "r²SCAN", "program": "dft", "energy_above_hull_meV_per_atom": 44, "magnetic_order": "none", "kind_of_order_is_decided_in_this_method": false}, "notes_on_the_results": {"notes": ["No other run in this record confirms LAPW's figures."]}, "run_times": {"this_property": ["r²SCAN single point with Bader charges (28 atoms, 240 k-points): 67 s on 16 vCPUs (AMD EPYC).", "r²SCAN all-electron LAPW single point with Bader charges (28 atoms, 240 k-points): 3.4 min on 16 vCPUs (Intel Xeon).", "Together these used 72 vCPU-minutes."]}}